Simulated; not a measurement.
{"formula": "Ba2PbOs3O12", "space_group": "Cm", "property": "relaxed structure and formation energy", "method": {"name": "r²SCAN", "program": "our DFT code", "known_error": "On oxides and halides in our tests, it missed measured formation enthalpies by 0.07 eV per atom and volumes by 1% on average. Its competing phases and elements may have used any of our builds. Put on one zero, their energies agreed within 0.13 meV per atom in nine of ten, but about one magnetic run in fifty ended in another state."}, "notes": ["A learned potential took the relaxation's first steps, and DFT finished it. No distortion of lower symmetry was looked for, except any that an order of spins or orbitals brings, so the crystal may be unstable against one.", "The hull is built from a list of measured and predicted phases of these elements, in the same method. Most of those were relaxed by a learned potential and then loosely by DFT, which in a few left the potential's cell as it was.", "In our tests the cohesive energies of 22 transition metals missed by 0.4 eV per atom on average, and a compound carries its elements' errors in proportion.", "Without spin–orbit coupling, which lowers free atoms of Tl, Pb, Bi and Po, the cohesive energy is too high.", "A label such as Ba1 counts that element's sites, in the structure's order.", "The formation energy is relative to bcc Ba, fcc Pb, hcp Os and O₂ molecules.", "Our list of phases has no other structure of this formula, so none was compared.", "Without a U, r²SCAN can turn an insulating oxide or halide with moments into a metal.", "The magnetic orders were compared without spin–orbit coupling, which is strong on Os, and can change which is lowest.", "r²SCAN can give a metal moments that are too large, or that the real one lacks, and can choose the wrong order."], "caution": "Some of these results are doubtful; see the notes after them.", "structure": {"cell": {"a": 11.851, "b": 7.275, "c": 7.211, "beta": 123.3}, "sites": [["Ba", "2a", 0, 0, 0], ["Ba", "2a", 0.1765, 0, 0.6898], ["Pb", "2a", 0.5865, 0, 0.3438], ["Os", "2a", 0.595, 0, 0.8688], ["Os", "4b", 0.3463, 0.2514, 0.3734], ["O", "2a", 0.3579, 0, 0.2969], ["O", "2a", 0.4523, 0, 0.8916], ["O", "2a", 0.695, 0, 0.7505], ["O", "2a", 0.8372, 0, 0.4596], ["O", "4b", 0.1806, 0.291, 0.0563], ["O", "4b", 0.212, 0.1936, 0.4172], ["O", "4b", 0.4385, 0.3076, 0.2467], ["O", "4b", 0.4977, 0.23, 0.6649]], "relaxed_in": "r²SCAN", "before_relaxation": {"source": "a calculated one from the Alexandria database", "space_group": "R-3m", "cell": {"a": 7.374, "c": 16.871}, "sites": [["Ba", "6c", 0, 0, 0.3891], ["Pb", "3a", 0, 0, 0], ["Os", "9d", 0.5, 0, 0.5], ["O", "18h", 0.1321, 0.8679, 0.1484], ["O", "18h", 0.1406, 0.8594, 0.7252]]}}, "values": {"formation_energy_eV_per_atom": -1.631, "energy_above_hull_meV_per_atom": 44, "cohesive_energy_eV_per_atom": 5.26, "band_gap_eV": 0.0, "states_at_fermi_level_per_eV_per_atom": 0.07, "unenhanced_sommerfeld_coefficient_mJ_per_K2_per_mol_of_atoms": 0.17, "density_g_per_cm3": 7.95, "volume_Å3_per_atom": 14.43, "magnetic_order": "antiferromagnetic", "kind_of_order_is_decided_in_this_method": false, "net_moment_μB_per_formula_unit": 0.0, "formation_energy_with_spin_orbit_eV_per_atom": -1.62, "band_gap_with_spin_orbit_eV": 0.0, "states_at_fermi_level_with_spin_orbit_per_eV_per_atom": null, "dimensions_of_bonding": 3, "is_polar": true, "nearest_neighbours_Å": {"Os–O": 1.79, "Pb–O": 2.47, "Ba–O": 2.63}, "neighbours": {"Ba1": "10 O at 2.66 to 3.26 Å [1 more O at 3.55 Å]", "Ba2": "10 O (5 at 2.63 to 2.82 and 5 at 3.20 to 3.41 Å) [3 more O at 3.66 to 3.67 Å]", "Pb": "8 O at 2.47 to 2.73 Å [distorted PbO₈ hexagonal bipyramid; 2 more O at 3.22 Å]", "Os1": "6 O at 1.79 to 2.10 Å [OsO₆ octahedron, uneven bonds, angles 75 to 105°]", "Os2": "6 O at 1.81 to 2.06 Å [OsO₆ octahedron, uneven bonds, angles 80 to 100°]", "O1": "2 Os at 1.94 Å (142° apart) and 1 Pb at 2.54 Å", "O2 and O3": "1 Os at 1.79 to 1.80 Å, 1 Pb at 2.47 to 2.73 Å and 1 Ba at 2.75 to 3.03 Å", "O4": "2 Os at 1.93 Å (138° apart), 1 Pb at 2.61 Å and 1 Ba at 3.26 Å", "O5": "2 Os at 1.91 and 2.06 Å (135° apart) and 2 Ba at 2.88 and 3.37 Å", "O6 and O7": "1 Os at 1.81 to 1.83 Å, 1 Pb at 2.57 to 2.69 Å and 2 Ba (1 at 2.63 to 2.66 and 1 at 3.01 to 3.20 Å)", "O8": "2 Os at 1.88 and 2.10 Å (132° apart) and 2 Ba at 2.82 and 3.10 Å"}, "shortest_distances_of_other_pairs_Å": {"Pb–Os": 3.48, "Os–Os": 3.62, "Ba–Os": 3.74, "Ba–Ba": 3.81}, "lowest_mixture_of_other_formulas": [{"formula": "BaOs2O6", "space_group": "P-1", "share_of_atoms": 0.333, "formation_energy_eV_per_atom": -1.703, "structure_is_by_analogy": true}, {"formula": "Ba2OsO6", "space_group": "P-3m1", "share_of_atoms": 0.333, "formation_energy_eV_per_atom": -2.123, "structure_is_from": "our own calculations"}, {"formula": "PbOsO4", "space_group": "P2_1/c", "share_of_atoms": 0.333, "formation_energy_eV_per_atom": -1.198, "structure_is_by_analogy": true}], "energy_above_that_mixture_meV_per_atom": 44}, "notes_on_the_results": {"notes": ["The values with spin–orbit coupling rest on a further run, with no atom moved and the spins started along c. All the others leave it out. In our tests on six compounds, our DFT code and VASP differed by 0.01 eV per atom on average in the coupling's effect on the formation energy. The states vary steeply with energy near the Fermi level, so their average can be far from the density at that level itself.", "The states at the Fermi level are averaged over about 0.1 eV. Its bands overlap so little that this average may be what gives it most of them, so they and the Sommerfeld coefficient are only rough.", "The crystal's relaxation began in space group R-3m with 18 atoms in the primitive cell, and didn't keep that symmetry.", "Through its 10 O, Ba1 shares faces with 2 Ba, edges with 3 Pb and 6 Os, and corners with 3 Os. Through its 10 O, Ba2 shares faces with 2 Ba and 2 Os, edges with 2 Pb and 2 Os, and corners with 2 Pb and 5 Os. Through its 8 O, Pb shares edges with 5 Ba and 4 Os, and corners with 2 Ba and 2 Os. Through its 6 O, Os1 shares edges with 4 Ba, and corners with 2 Ba, 2 Pb and 4 Os (Os–O–Os 132 to 135°). Through its 6 O, Os2 shares a face with 1 Ba, edges with 2 Ba and 2 Pb, and corners with 3 Ba and 4 Os (Os–O–Os 132 to 142°).", "The magnetic order is undecided, since a start with parallel spins from this structure ends lower.", "Against the structure on which the magnetic orders were first compared, the lowest one's relaxation strains the crystal by up to 3.7% and shifts atoms by up to 0.53 Å.", "Relaxed from the crystal's structure, a start with parallel spins ends as low or lower, so the magnetic order is in doubt.", "Any gap is under 0.05 eV, as the valence and conduction bands touch or nearly do. They are at most 0.04 eV apart.", "With spin–orbit coupling it has no gap, as the valence and conduction bands overlap by at least 0.03 eV."]}, "run_times": {"relaxation_and_ground_state": ["The learned potential PET-MAD, first guess at the structure, which DFT may not use (18 atoms): 18 s on 4 vCPUs (Intel Xeon).", "Our DFT code, r²SCAN single point, 4 runs (18 atoms): from 16 s (5×5×5 k-mesh, light settings) to 34 s (5×5×5 k-mesh, spin-polarised, light settings) on 4 vCPUs (Intel Xeon), summing to 1.7 min.", "Our DFT code, r²SCAN single point, 9 runs (spin-polarised): from 19 s (36 atoms, 64 k-points, light settings) to 2.3 min (36 atoms, 256 k-points) on 16 vCPUs, summing to 8.6 min.", "Our DFT code, r²SCAN relaxation, 6 runs (spin-polarised): from 39 s (18 atoms, 7×7×7 k-mesh, 5 steps) to 11 min (36 atoms, 75 k-points, 30 steps) on 16 vCPUs (Intel Xeon), summing to 18 min.", "Our DFT code, r²SCAN single point with band energies, 3 runs (36 atoms, 256 k-points, spin-polarised): from 3.5 min (bands at 4 k-points) to 7.8 min (bands at 162 k-points) on 16 vCPUs (Intel Xeon), summing to 18 min.", "Our DFT code, r²SCAN single point with density of states (36 atoms, 42 k-points, 336-point k-mesh for the density of states, spin-polarised): 2.5 min on 16 vCPUs (Intel Xeon).", "Our DFT code, r²SCAN+SOC single point with density of states (36 atoms, 42 k-points, 336-point k-mesh for the density of states): 5.8 min on 16 vCPUs (Intel Xeon).", "Our DFT code, r²SCAN+SOC single point with band energies (36 atoms, 42 k-points, bands at 11 k-points): 2.1 min on 16 vCPUs (Intel Xeon).", "Together these used 15 vCPU-hours."]}}